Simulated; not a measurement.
{"formula": "InCr5S8", "space_group": "C2/m", "property": "phonon spectrum", "method": {"name": "harmonic phonons by finite displacements in r²SCAN", "program": "Our DFT code for the forces and phonopy 4.13 for the interpolation, with our own scripts for the force constants and sums", "known_error": "In our tests of r²SCAN, 11 of 136 crystals with a measured structure had an imaginary mode, and in 7 crystals whose lowest mode was at 20i to 73i cm⁻¹, VASP's lay within 9 cm⁻¹ of it."}, "notes": ["The force constants are from frozen waves at 6 distinct wavevectors, on a superlattice that is at least 6 Å across.", "The LO–TO splitting is from Born charges and ε∞ found by perturbation theory in our DFT code with PBEsol+U, on the crystal as relaxed in PBEsol+U, with a U of 2.8 eV on Cr, so the longitudinal modes and the highest frequency are less sure than the rest.", "The optical frequencies at Γ are without the shift of the longitudinal modes.", "The zone's boundary is listed only where a wave doubles the cell.", "The dispersion's lines are in the reciprocal axes of the conventional cell, and run from Γ up to the wave that doubles the primitive cell. A point with * is interpolated, which is least sure for the lowest branches, and can make a real mode imaginary. At ζ = 0 the longitudinal modes have their shift for that direction. On a superlattice under 10 Å across, a low mode with * can be off by half or more, as one was in our test of HfVGe.", "A negative frequency is an imaginary one.", "Wavevectors q are in the reciprocal axes of the conventional cell.", "The remaining notes are on the crystal's structure and ground state.", "r²SCAN can choose the wrong magnetic order, or give one to a crystal that really has none."], "caution": "Some of these results are doubtful; see the notes after them.", "structure": {"cell": {"a": 17.769, "b": 3.471, "c": 8.653, "beta": 104.81}, "sites": [["In", "2a", 0, 0, 0], ["Cr", "2d", 0, 0.5, 0.5], ["Cr", "4i", 0.1569, 0, 0.4787], ["Cr", "4i", 0.205, 0, 0.8325], ["S", "4i", 0.0744, 0, 0.6553], ["S", "4i", 0.2618, 0, 0.3453], ["S", "4i", 0.3294, 0, 0.013], ["S", "4i", 0.4147, 0, 0.6758]], "relaxed_in": "r²SCAN", "starting_structure": "a guess, made by putting other elements into another crystal's structure, and relaxing or resizing it with learned potentials"}, "values": {"has_imaginary_modes": true, "most_imaginary_frequency_cm-1": -45, "most_imaginary_at": "q = (1/2, 1/2, 0)", "highest_frequency_cm-1": 389, "optical_frequencies_at_gamma_cm-1": [-33, -8, 30, 100, 105, 120, 120, 131, 146, 149, 156, 173, 176, 190, 227, 254, 256, 260, 265, 280, 281, 296, 297, 302, 303, 304, 305, 307, 308, 322, 327, 332, 335, 350, 350, 351, 355, 379, 379], "highest_longitudinal_frequency_at_gamma_cm-1": 384, "frequencies_at_zone_boundary_cm-1": {"q = (1/2, 1/2, 0)": [-45, -30, 65, 130, 144, 144, 154, 155, 163, 170, 171, 175, 179, 199, 201, 221, 224, 236, 238, 250, 260, 277, 280, 292, 298, 299, 299, 303, 306, 309, 311, 318, 318, 320, 326, 326, 333, 337, 339, 345, 351, 361], "q = (1/2, 1/2, 1/2)": [-45, -31, 64, 130, 143, 143, 153, 158, 161, 169, 175, 176, 178, 196, 197, 222, 224, 238, 239, 249, 263, 276, 278, 293, 293, 300, 303, 306, 306, 309, 312, 318, 320, 322, 324, 332, 334, 335, 342, 343, 343, 360], "q = (0, 0, 1/2)": [-30, -8, 41, 44, 52, 78, 89, 97, 102, 126, 129, 138, 140, 159, 162, 181, 195, 229, 247, 254, 261, 277, 278, 280, 297, 298, 299, 301, 305, 308, 309, 310, 321, 332, 335, 342, 347, 349, 356, 358, 375, 389], "q = (1, 0, 0)": [-30, 25, 34, 46, 59, 76, 88, 94, 113, 120, 133, 138, 142, 156, 160, 178, 183, 238, 251, 253, 260, 269, 274, 279, 295, 298, 301, 303, 306, 308, 310, 322, 323, 332, 333, 337, 348, 350, 351, 358, 383, 385], "q = (1, 0, 1/2)": [-30, 15, 38, 40, 54, 86, 91, 98, 104, 106, 107, 139, 158, 161, 177, 179, 196, 223, 253, 256, 261, 263, 274, 281, 295, 296, 298, 303, 307, 308, 310, 318, 327, 330, 337, 340, 349, 353, 354, 355, 376, 376]}, "dispersion_cm-1": {"(ζ, 0, 0)": {"ζ = 0": [-33, 0, 0, 0, 28, 37, 101, 105, 120, 120, 131, 146, 149, 156, 173, 176, 190, 227, 254, 258, 260, 265, 280, 281, 296, 297, 302, 303, 304, 305, 307, 309, 322, 327, 332, 335, 350, 351, 355, 366, 379, 382], "ζ = 1/2*": [-31, 22, 32, 33, 36, 57, 94, 95, 119, 124, 135, 139, 146, 156, 163, 181, 184, 233, 253, 254, 260, 267, 277, 280, 294, 299, 301, 303, 305, 306, 308, 319, 321, 327, 334, 336, 349, 349, 354, 364, 379, 385], "ζ = 1": [-30, 25, 34, 46, 59, 76, 88, 94, 113, 120, 133, 138, 142, 156, 160, 178, 183, 238, 251, 253, 260, 269, 274, 279, 295, 298, 301, 303, 306, 308, 310, 322, 323, 332, 333, 337, 348, 350, 351, 358, 383, 385]}, "(0, ζ, 0)": {"ζ = 0": [-21, -8, 0, 0, 0, 30, 100, 105, 120, 120, 131, 146, 149, 156, 173, 176, 190, 227, 256, 259, 260, 265, 280, 281, 296, 297, 302, 303, 305, 305, 307, 322, 324, 327, 332, 335, 350, 351, 355, 362, 379, 379], "ζ = 1/2*": [-45, -31, 65, 130, 143, 146, 153, 154, 162, 167, 175, 175, 179, 199, 201, 221, 224, 236, 237, 249, 260, 275, 285, 292, 297, 298, 302, 302, 303, 307, 314, 317, 319, 320, 324, 327, 335, 335, 339, 346, 350, 361], "ζ = 1": [-30, 25, 34, 46, 59, 76, 88, 94, 113, 120, 133, 138, 142, 156, 160, 178, 183, 238, 251, 253, 260, 269, 274, 279, 295, 298, 301, 303, 306, 308, 310, 322, 323, 332, 333, 337, 348, 350, 351, 358, 383, 385]}, "(0, 0, ζ)": {"ζ = 0": [-33, -7, 0, 0, 0, 49, 100, 105, 120, 120, 131, 147, 149, 156, 173, 180, 190, 227, 254, 260, 261, 265, 280, 281, 296, 297, 302, 303, 304, 305, 307, 307, 323, 327, 335, 343, 350, 351, 351, 355, 379, 383], "ζ = 1/4*": [-31, -7, 30, 31, 41, 57, 93, 98, 116, 124, 130, 142, 144, 158, 171, 180, 191, 228, 252, 254, 261, 273, 279, 280, 297, 298, 299, 302, 304, 307, 308, 309, 323, 329, 337, 340, 349, 350, 352, 358, 376, 387], "ζ = 1/2": [-30, -8, 41, 44, 52, 78, 89, 97, 102, 126, 129, 138, 140, 159, 162, 181, 195, 229, 247, 254, 261, 277, 278, 280, 297, 298, 299, 301, 305, 308, 309, 310, 321, 332, 335, 342, 347, 349, 356, 358, 375, 389]}}, "density_of_states": {"bin_width_cm-1": 20, "percent_of_modes": [1, 1, 2, 2, 2, 3, 5, 7, 7, 5, 2, 5, 3, 7, 8, 14, 12, 7, 4, 0], "percent_imaginary": 3.9}, "mean_frequency_cm-1": null, "zero_point_energy_meV_per_atom": null, "vibrational_entropy_J_per_K_mol_atoms": null, "isochoric_heat_capacity_J_per_K_mol_atoms": null}, "ground_state": {"method": "r²SCAN", "program": "our DFT code", "energy_above_hull_meV_per_atom": 0, "magnetic_order": "antiferromagnetic"}, "notes_on_the_results": {"notes": ["There are imaginary modes at 6 of the 6 wavevectors that were calculated. The lowest calculated mode is 45i cm⁻¹ at q = (1/2, 1/2, 0). It has 100% of its kinetic energy on In. In moves furthest. So the crystal would distort at 0 K, unless zero-point motion prevents it. Heat can make such a structure stable, which harmonic phonons can't show.", "The sums over the modes don't count as values, since they need every mode to be real. With every imaginary mode, which is 3.9% of all, taken as a real one of the same size, the sums over the zone give a mean frequency of 235 cm⁻¹, a zero-point energy of 43.8 meV per atom, and at 298 K an entropy of 27.3 and a heat capacity of 22.1 J/(K·mol of atoms).", "The forces are those of its calculated antiferromagnetic order at 0 K.", "The remaining notes are on the crystal's structure and ground state.", "Against the structure on which the magnetic orders were first compared, the lowest one's relaxation strains the crystal by up to 1.5% and shifts atoms by up to 0.10 Å.", "Without a U, the gap in r²SCAN of a compound with moments on an open d shell can be several times too narrow."]}, "run_times": {"this_property": ["Our DFT code, r²SCAN single point, 122 runs (spin-polarised): from 48 s to 1.8 min (both of those: 28 atoms, 56 k-points) on 16 vCPUs, summing to 2.2 h.", "Our DFT code, PBEsol+U single point, 2 runs (28 atoms, spin-polarised): 11 s (40 k-points) and 21 s (96 k-points) on 16 vCPUs (AMD EPYC).", "Our DFT code, PBEsol+U relaxation, 2 runs (28 atoms, spin-polarised): 31 s (96 k-points, 2 steps) and 42 s (54 k-points, 7 steps) on 16 vCPUs (AMD EPYC).", "Our DFT code, PBEsol+U single point with band energies, 3 runs (28 atoms, 96 k-points, spin-polarised): from 40 s (bands at 26 k-points) to 74 s (bands at 111 k-points) on 16 vCPUs (AMD EPYC), summing to 2.8 min.", "Our DFT code, PBEsol+U DFPT permittivity and Born charges with their ground state (28 atoms, 54 k-points, further k-points of its own for the field's response, spin-polarised): 6.5 min on 16 vCPUs (AMD EPYC).", "phonopy, phonon spectrum and thermal properties from given force constants (14 atoms): 15 s on 4 vCPUs (Intel Xeon).", "phonopy, phonon density of states from given force constants (14 atoms): 8 s on 4 vCPUs (Intel Xeon).", "phonopy, phonon dispersion from given force constants (14 atoms): 2 s on 4 vCPUs (Intel Xeon).", "Together these used 37 vCPU-hours."]}}